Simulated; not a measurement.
{"formula": "CuRh2S4", "space_group": "Fd-3m", "property": "formation and cohesive energy", "units": {"formation energy": "eV per atom", "cohesive energy": "eV per atom"}, "notes": ["The measured volume is a single paper's, mostly at room temperature, and other papers' can differ from it by 1 or 2%.", "These energies are for 0 K, without zero-point motion, and without spin–orbit coupling unless their method names it.", "The starting structure is a measured one from the Crystallography Open Database, with 14 atoms in the primitive cell.", "Each ground state has the lowest of a few collinear magnetic orders, which needn't be the real crystal's.", "A method without structure_from relaxed the crystal itself. Its time sums all of its runs on this crystal, with any search of magnetic orders. A method with structure_from starts from that ground state, whose runs its time leaves out, and so does one with relaxed_again_from, which then relaxes the crystal by its own method. Runs on elements and free atoms, which many crystals share, are mostly left out too. Machines differ, so like runs' times can differ severalfold. K-points are counted before symmetry."], "calculated": {"the local density approximation": [{"method": "LDA", "program": "our DFT code", "notes": ["Its PAW files were made for PBE, and in tests two programs' LDA formation energies typically differed by 0.01 eV per atom, and by 0.02 in oxides."], "values": {"formation energy": -0.564}, "volume_above_measured_percent": -4.6, "magnetic_order": "none", "vCPU_hours": 0.36, "longest_run": "Our DFT code, LDA single point (28 atoms, 108 k-points, spin-polarised, light settings): 31 s on 16 vCPUs (AMD EPYC)"}], "GGAs": [{"method": "BLYP", "program": "our DFT code", "values": {"formation energy": -0.442}, "volume_above_measured_percent": 9.0, "magnetic_order": "none", "vCPU_hours": 0.35, "longest_run": "Our DFT code, BLYP single point (28 atoms, 64 k-points, spin-polarised, light settings): 54 s on 4 vCPUs (AMD EPYC)"}, {"method": "PBE", "program": "our DFT code", "values": {"formation energy": -0.456}, "volume_above_measured_percent": 2.3, "magnetic_order": "none", "vCPU_hours": 0.14, "longest_run": "Our DFT code, PBE single point (28 atoms, 64 k-points, spin-polarised, light settings): 25 s on 4 vCPUs (AMD EPYC)"}, {"method": "PBEsol", "program": "our DFT code", "values": {"formation energy": -0.522}, "volume_above_measured_percent": -2.2, "magnetic_order": "none", "vCPU_hours": 0.06, "longest_run": "Our DFT code, PBEsol single point with band energies (14 atoms, 6×6×6 k-mesh, bands at 45 k-points): 12 s on 4 vCPUs (AMD EPYC)"}, {"method": "revPBE", "program": "our DFT code", "values": {"formation energy": -0.38}, "volume_above_measured_percent": 4.4, "magnetic_order": "none", "vCPU_hours": 0.28, "longest_run": "Our DFT code, revPBE single point (28 atoms, 64 k-points, spin-polarised, light settings): 52 s on 4 vCPUs (AMD EPYC)"}, {"method": "RPBE", "program": "our DFT code", "values": {"formation energy": -0.368}, "volume_above_measured_percent": 5.2, "magnetic_order": "none", "vCPU_hours": 0.42, "longest_run": "Our DFT code, RPBE single point (28 atoms, 64 k-points, spin-polarised, light settings): 54 s on 4 vCPUs (AMD EPYC)"}], "GGAs with dispersion forces": [{"method": "BEEF-vdW", "program": "VASP 6.6.1", "values": {"formation energy": -0.421}, "volume_above_measured_percent": 4.4, "magnetic_order": "none"}, {"method": "optB86b-vdW", "program": "VASP 6.6.1", "values": {"formation energy": -0.502}, "volume_above_measured_percent": 0.6, "magnetic_order": "none"}, {"method": "optB88-vdW", "program": "VASP 6.6.1", "values": {"formation energy": -0.516}, "volume_above_measured_percent": 2.8, "magnetic_order": "none"}, {"method": "PBE+D3", "program": "our DFT code", "values": {"formation energy": -0.489}, "volume_above_measured_percent": -1.3, "magnetic_order": "none", "vCPU_hours": 0.059, "longest_run": "Our DFT code, PBE+D3 single point with band energies (14 atoms, 6×6×6 k-mesh, bands at 45 k-points): 12 s on 4 vCPUs (AMD EPYC)"}, {"method": "rev-vdW-DF2", "program": "VASP 6.6.1", "values": {"formation energy": -0.509}, "volume_above_measured_percent": 0.9, "magnetic_order": "none"}, {"method": "revPBE+D3", "program": "our DFT code", "values": {"formation energy": -0.481}, "volume_above_measured_percent": -2.9, "magnetic_order": "none", "vCPU_hours": 0.07, "longest_run": "Our DFT code, revPBE+D3 relaxation (14 atoms, 6×6×6 k-mesh, 5 steps): 14 s on 4 vCPUs (AMD EPYC)"}, {"method": "rVV10", "program": "VASP 6.6.1", "values": {"formation energy": -0.482}, "volume_above_measured_percent": 4.8, "magnetic_order": "none"}, {"method": "vdW-DF-cx", "program": "VASP 6.6.1", "values": {"formation energy": -0.503}, "volume_above_measured_percent": -1.0, "magnetic_order": "none"}, {"method": "vdW-DF2", "program": "VASP 6.6.1", "values": {"formation energy": -0.501}, "volume_above_measured_percent": 12.5, "magnetic_order": "none"}, {"method": "vdW-DF3-opt2", "program": "VASP 6.6.1", "values": {"formation energy": -0.519}, "volume_above_measured_percent": 0.4, "magnetic_order": "none"}], "meta-GGAs": [{"method": "LAK", "program": "VASP 6.6.1", "values": {"formation energy": -0.606}, "volume_above_measured_percent": 5.9, "magnetic_order": "none"}, {"method": "MS2", "program": "VASP 6.6.1", "values": {"formation energy": -0.496}, "volume_above_measured_percent": 0.8, "magnetic_order": "none"}, {"method": "OFR2", "program": "VASP 6.6.1", "notes": ["In our tests this functional took one or more elements, which it isn't run on, to energies that seem too low by over 0.1 eV per atom. A compound could do the same."], "values": {"formation energy": -0.533}, "volume_above_measured_percent": -0.7, "magnetic_order": "none"}, {"method": "revTPSS", "program": "VASP 6.6.1", "notes": ["In our tests this functional took one or more elements, which it isn't run on, to energies that seem too low by over 0.1 eV per atom. A compound could do the same."], "values": {"formation energy": -0.366}, "volume_above_measured_percent": 0.0, "magnetic_order": "none"}, {"method": "r²SCAN", "program": "our DFT code", "values": {"formation energy": -0.576, "cohesive energy": 4.38}, "volume_above_measured_percent": 0.4, "magnetic_order": "none", "vCPU_hours": 0.23, "H100_GPU_hours": 0.00084, "longest_run": "Our DFT code, r²SCAN relaxation (14 atoms, 6×6×6 k-mesh, 4 steps): 22 s on 4 vCPUs (Intel Xeon Platinum 8259CL)"}, {"method": "r²SCAN", "program": "VASP 6.6.1", "values": {"formation energy": -0.582, "cohesive energy": 4.36}, "volume_above_measured_percent": 0.5, "magnetic_order": "none"}, {"method": "r²SCAN+D3", "program": "our DFT code", "values": {"formation energy": -0.581}, "volume_above_measured_percent": -1.2, "magnetic_order": "none", "vCPU_hours": 0.23, "longest_run": "Our DFT code, r²SCAN+D3 single point (14 atoms, 4×4×4 k-mesh, spin-polarised): 13 s on 4 vCPUs (AMD EPYC)"}, {"method": "r²SCAN+D4", "program": "our DFT code", "values": {"formation energy": -0.586}, "volume_above_measured_percent": -0.8, "magnetic_order": "none", "vCPU_hours": 0.28, "longest_run": "Our DFT code, r²SCAN+D4 single point (28 atoms, 108 k-points, spin-polarised, light settings): 22 s on 16 vCPUs (Intel Xeon)"}, {"method": "r²SCAN+rVV10", "program": "our DFT code", "values": {"formation energy": -0.581, "cohesive energy": 4.59}, "volume_above_measured_percent": -0.7, "magnetic_order": "none", "vCPU_hours": 0.33, "longest_run": "Our DFT code, r²SCAN+rVV10 single point (28 atoms, 108 k-points, spin-polarised, light settings): 19 s on 16 vCPUs (AMD EPYC)"}, {"method": "SCAN", "program": "VASP 6.6.1", "values": {"formation energy": -0.593}, "volume_above_measured_percent": -0.1, "magnetic_order": "none"}], "hybrid functionals": [{"method": "B3LYP", "program": "our DFT code", "values": {"formation energy": -0.578}, "volume_above_measured_percent": 5.8, "magnetic_order": "none", "vCPU_hours": 3.0, "H100_GPU_hours": 0.00084, "longest_run": "Our DFT code, B3LYP relaxation (14 atoms, 4×4×4 k-mesh, 5 steps): 4.2 min on 16 vCPUs (Intel Xeon)"}, {"method": "HSE06", "program": "our DFT code", "values": {"formation energy": -0.613}, "volume_above_measured_percent": 0.2, "magnetic_order": "ferromagnetic, too faint to trust", "vCPU_hours": 3.7, "H100_GPU_hours": 0.00084, "longest_run": "Our DFT code, HSE06 relaxation (14 atoms, 4×4×4 k-mesh, spin-polarised, 4 steps): 4.6 min on 16 vCPUs (Intel Xeon 6975P-C)"}, {"method": "HSE06+D3", "program": "our DFT code", "values": {"formation energy": -0.617}, "volume_above_measured_percent": -3.5, "magnetic_order": "ferromagnetic, too faint to trust", "vCPU_hours": 3.7, "longest_run": "Our DFT code, HSE06+D3 relaxation (14 atoms, 4×4×4 k-mesh, spin-polarised, 4 steps): 5.0 min on 16 vCPUs (AMD EPYC)"}, {"method": "HSEsol", "program": "our DFT code", "values": {"formation energy": -0.661}, "volume_above_measured_percent": -2.6, "magnetic_order": "ferromagnetic, too faint to trust", "vCPU_hours": 3.9, "H100_GPU_hours": 0.00084, "longest_run": "Our DFT code, HSEsol single point (14 atoms, 4×4×4 k-mesh, spin-polarised): 3.4 min on 16 vCPUs (AMD EPYC)"}, {"method": "PBE0", "program": "our DFT code", "values": {"formation energy": -0.615}, "volume_above_measured_percent": 0.2, "magnetic_order": "none", "vCPU_hours": 3.2, "H100_GPU_hours": 0.00084, "longest_run": "Our DFT code, PBE0 single point (14 atoms, 4×4×4 k-mesh, spin-polarised): 4.2 min on 16 vCPUs (Intel Xeon)"}, {"method": "r²SCAN0", "program": "our DFT code", "values": {"formation energy": -0.695}, "volume_above_measured_percent": -0.7, "magnetic_order": "none", "vCPU_hours": 2.7, "H100_GPU_hours": 0.00084, "longest_run": "Our DFT code, r²SCAN0 single point (14 atoms, 4×4×4 k-mesh, spin-polarised): 2.4 min on 16 vCPUs (AMD EPYC)"}, {"method": "r²SCANh", "program": "our DFT code", "values": {"formation energy": -0.626}, "volume_above_measured_percent": -0.1, "magnetic_order": "ferromagnetic, too faint to trust", "vCPU_hours": 4.6, "H100_GPU_hours": 0.00084, "longest_run": "Our DFT code, r²SCANh relaxation (14 atoms, 4×4×4 k-mesh, spin-polarised, 3 steps): 5.8 min on 16 vCPUs (AMD EPYC)"}]}, "without_a_value": [{"methods": ["AM05 in VASP"], "why": "It ran, and gave no value of this that we count. Its report says: Elemental S couldn't be calculated in AM05, so there is no formation energy."}]}